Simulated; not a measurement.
{"formula": "CsPbSn", "space_group": "P4/nmm", "property": "band gap", "method": {"name": "HSE06, without phonons or spin–orbit coupling", "program": "dft", "known_error": "In our tests HSE06 closed several narrow gaps, of up to 0.3 eV, and an optical one of 0.75 eV. A zero can also be false where the real crystal has a lower symmetry."}, "values": {"band_gap_eV": 0.0, "band_gap_with_spin_orbit_eV": null}, "structure": {"origin_choice": 2, "cell": {"a": 5.331, "c": 8.935}, "sites": [["Cs", "2c", 0.25, 0.25, 0.3353], ["Pb", "2a", 0.75, 0.25, 0], ["Sn", "2c", 0.25, 0.25, 0.8124]], "relaxed_in": "r²SCAN", "starting_structure": "a calculated one from the Alexandria database"}, "ground_state": {"method": "r²SCAN", "program": "dft", "energy_above_hull_meV_per_atom": 26, "band_gap_eV": 0.0, "band_gap_with_spin_orbit_eV": 0.0, "magnetic_order": "none"}, "notes_on_the_results": {"notes": ["HSE06 with spin–orbit coupling wasn't run, since so plain a metal would have no gap with it either."]}, "run_times": {"this_property": ["HSE06 single point with band energies (6 atoms, 75 k-points, bands at 7 k-points): 29 s on 16 vCPUs (Intel Xeon)."]}}